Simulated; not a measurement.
{"formula": "CaAu4Al2", "space_group": "I4/mmm", "property": "Bader charges", "method": {"name": "r²SCAN, with Bader's analysis of the density", "program": "our DFT code", "known_error": "In our tests on over 100 crystals, our DFT code's and VASP's mean charges of an element differed by 0.01 e in the median, and by about 0.3 e at most, in perchlorates, where our DFT code's match a calculation with all the electrons."}, "notes": ["A Bader charge is not an oxidation state: in a salt it's usually smaller, and in an alloy it also counts how the atoms share the space.", "Our own script averages the atoms' charges, and gives any maximum of the density on a bond between two like atoms of a non-metal or metalloid to those atoms.", "Electrons between the atoms, as in an electride, count as an atom's unless the density has a maximum there.", "The values leave out spin–orbit coupling."], "structure": {"cell": {"a": 6.851, "c": 5.442}, "sites": [["Ca", "2a", 0, 0, 0], ["Au", "8h", 0.2971, 0.2971, 0], ["Al", "4d", 0, 0.5, 0.25]], "relaxed_in": "r²SCAN", "starting_structure": "a calculated one from the Open Quantum Materials Database"}, "values": {"mean_charges_e": {"Ca": 1.44, "Au": -1.12, "Al": 1.52}, "mean_basin_volumes_Å3": {"Ca": 12.6, "Au": 24.3, "Al": 8.9}}, "ground_state": {"method": "r²SCAN", "program": "our DFT code", "energy_above_hull_meV_per_atom": 29, "magnetic_order": "none"}, "run_times": {"this_property": ["Our DFT code, r²SCAN single point with Bader charges (7 atoms, 9×9×9 k-mesh): 14 s on 4 vCPUs (AMD EPYC)."]}}